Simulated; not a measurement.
{"formula": "CaMgPt2Ga4", "space_group": "Amm2", "property": "optical response and colour of a metal", "method": {"name": "r²SCAN", "program": "dft", "known_error": "In our tests on 21 metals, its reflectance near 633 nm missed the measured one by 4 percentage points in the median, but by 19 to 28 in copper, TiN and AuAl₂, and in an earlier test by 38 in VN."}, "notes": ["The spectrum is that of independent particles, without local fields or spin–orbit coupling. The free electrons' damping isn't calculated, but taken as 0.1 eV. The transitions between bands are smeared by 0.1 eV, and their lifetimes, which would smooth peaks and dips, are left out.", "A reflectance is a flat surface's at normal incidence, and the colour is that of its mirror reflection in daylight. They and ε are means over polarisations. The film is free-standing and has that mean ε, and the sunlight is AM1.5G. The sphere is far smaller than the wavelength, and a value for a range is a mean over photon energy.", "The lowest plasmon is taken as the first energy at which ε₁ rises through zero with an ε₂ under 2, or under 5 if that zero is sharp. The strongest peak of energy loss can lie far higher. Over 8 eV ε₁ often grazes zero, so the plasmon can be many eV wide, and another zero could have counted. Its energy hasn't been tested against measurement."], "values": {"unscreened_plasma_energy_of_free_electrons_eV": 5.31, "least_unscreened_plasma_energy_over_polarisations_eV": 4.53, "polarisation_of_plasmon_and_onset": "along b", "lowest_plasmon_eV": 14.21, "interband_onset_eV": null, "reflectance_percent": {"450 nm": 51, "550 nm": 59, "633 nm": 60, "650 nm": 60}, "permittivity_at_633_nm": {"ε1": -6.3, "ε2": 18}, "interband_ε2": {"0.5 eV": 71, "0.75 eV": 41, "1 eV": 29, "1.25 eV": 29, "1.5 eV": 22, "2 eV": 17, "3 eV": 11, "5 eV": 6.8}, "plasmonic_quality_−ε1/ε2_at_633_nm": 0.35, "colour_CIELAB": {"L*": 81, "a*": 0, "b*": 6, "C*": 6}, "sunlight_absorbed_by_an_opaque_piece_percent": 36, "daylight_through_a_10_nm_film_percent": 28, "width_of_hyperbolic_range_eV": 0.0, "absorption_of_a_small_sphere_in_water_um2_per_um3": {"400 to 700 nm": 19, "700 to 1350 nm": 5.0}, "mean_interband_ε2_from_800_to_2500_nm": 35}, "structure": {"cell": {"a": 7.049, "b": 4.194, "c": 9.691}, "sites": [["Ca", "2a", 0, 0, 0], ["Mg", "2b", 0.5, 0, 0.1503], ["Pt", "2a", 0, 0, 0.2858], ["Pt", "2b", 0.5, 0, 0.866], ["Ga", "4c", 0.2043, 0, 0.7108], ["Ga", "4c", 0.3068, 0, 0.4342]], "relaxed_in": "r²SCAN", "starting_structure": "a calculated one from the Open Quantum Materials Database"}, "ground_state": {"method": "r²SCAN", "program": "dft", "energy_above_hull_meV_per_atom": 30, "magnetic_order": "none"}, "notes_on_the_results": {"notes": ["The free electrons' plasma energy is 5.31 eV (5.3 along a, 6.0 along b and 4.5 along c). The plasmon is given for light polarised along b, where the crystal conducts best. That polarisation's ε₁ first rises through zero at 2.99 eV, but with an ε₂ of 10 that is too damped to count as a plasmon. The lowest zero that is sharp, or has little loss, is the plasmon at 14.21 eV.", "For light polarised along b, the ε₂ of the transitions between bands is already over 1 at 0.3 eV, the lowest energy that is looked at, so no onset is given. A clear window, in which it stays under 1 just above the plasmon, is looked for only where the plasmon lies under 5 eV.", "At 633 nm, by axis, ε is −10 + 20i along a, −8.9 + 15i along b and 0.40 + 19i along c. Depending on the polarisation, it reflects 65% along a, 63% along b and 52% along c, a contrast of 13 points.", "The absorption of a small sphere of it in water has no strong, clear peak between 0.5 and 5 eV, but rises to 78 μm² per μm³ by 5 eV. The sphere's plasmon needs ε₁ near −3.5 and a small ε₂.", "From 2.99 eV to 3.44 eV, ε₁ is negative for one polarisation and positive for another, and that is the widest of several such stretches. But to count as hyperbolic it has to be larger in size than ε₂ in both, and no such range is 0.05 eV wide. Within that stretch it comes nearest at 3.20 eV, where ε is −2.5 + 9.2i along a, 0.93 + 11i along b and −4.5 + 12i along c."]}, "run_times": {"this_property": ["r²SCAN single point with independent-particle optics (8 atoms, 480 k-points, 240-point k-mesh for the optics, 114 bands, k·p interpolation between the k-points): 2.0 min on 4 vCPUs (AMD EPYC)."]}}